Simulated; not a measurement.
{"material": "amorphous Ge₂₈Se₅₃S₁₉", "family": "infrared chalcogenide glasses", "design": {"base": "Se", "second": "Ge", "second_percent": 28, "third": "S", "third_percent": 19, "fourth": null, "fourth_percent": 0}, "nominal_atomic_percent": {"Ge": 28.0, "S": 19.0, "Se": 53.0}, "method": "A learned potential (a NEP) cooled 6 melts of about 100 atoms (starting temperature 1200 K) at 0.7 K/ps, under 0.3 GPa, and another, PET-MAD, annealed them. r²SCAN+rVV10 then relaxed each glass's atoms and volume at 0 K. The melts were cooled under a load, which was chosen to bring six trial glasses near their measured densities. So fast a quench leaves more disorder than a real glass has, and the composition may really crystallise or unmix. VASP then calculated the cells in r²SCAN+rVV10 at one k-point, without spin. A cell counts as relaxed if no force is over 0.15 eV/Å. A learned potential proposes how the ions follow a strain or a field, and directions in which it slides are pinned. That can leave one cell's modulus a fifth too high. The moduli are Voigt's averages, an upper bound. Neighbours are counted within 0.4 Å of the sum of their covalent radii but not across four-membered rings, and their means are over the atoms. The mean bond length averages each kind of bond's median. The formation energy is from the elements' crystals and molecules, whose runs had their own cutoff and k-meshes, with no correction. The electrons' responses are plain r²SCAN's. The spectrum is of independent electrons on a finer mesh, with the empty bands raised by HSE06's shift. Tauc's line is fitted where α is 100,000 to 400,000 per cm. The index is at 1550 nm, from that spectrum alone. The index leaves out the defects' absorption, below the Tauc gap or under 0.25 eV in r²SCAN. A nearly gapless cell's index can be a fifth from the others'.", "check_against_measurements": {"summary": "Against measurements on chalcogenide films and glasses, this method's mean error, and its root-mean-square error in a change, were: density 3% low and 4% (32 cases, and 1 with no value); Young's modulus 14% low and 20% (32 cases); index 7% high and 11% (18 cases); dielectric constant κ 4% high and 24% (8 cases, and 2 with no value); Tauc gap 22% low and 29% (27 cases). Over amorphous materials of all sorts, they were 1% high and 2% for 50 bond lengths, and 1% high and 13% for 53 coordination numbers. Between like materials the Tauc gap did no better than predicting no change. There were too few cases to judge dielectric constant κ. No formation energy or thermal conductivity was compared.", "properties": {"density": {"bar": "met", "least_change_taken_as_resolved": "10%"}, "Young's modulus": {"bar": "missed, with an error in a change of 20%, against a bar of 13% and 44% for predicting no change", "least_change_taken_as_resolved": "22%"}, "refractive index": {"bar": "missed, with an error in a change of 11%, against a bar of 3.5% and 22% for predicting no change", "least_change_taken_as_resolved": "13%"}, "mean bond length": {"bar": "missed, with an error in a change of 2.7% among films, against a bar of 2% and 22% for predicting no change", "least_change_taken_as_resolved": "4%"}, "mean coordination number": {"bar": "missed, with an error in a change of 13% (15% among films), against a bar of 10% and 69% for predicting no change", "least_change_taken_as_resolved": "17%"}}, "failed": {"Tauc gap, between like materials": "an error in a change of 29%, against a bar of 9% and 24% for predicting no change"}}, "remarks": ["Tauc's line is fitted to the cells' mean r²SCAN spectrum of independent electrons, raised by that much, where α is 100,000 to 400,000 cm⁻¹."], "density_g_per_cm3": {"mean": 3.766, "standard_error": 0.039, "cells": 6}, "youngs_modulus_gpa": {"mean": 13.585, "standard_error": 0.965, "cells": 6}, "refractive_index": {"mean": 2.325, "standard_error": 0.02, "cells": 4}, "static_dielectric_constant": {"mean": 7.139, "standard_error": 0.229, "cells": 4}, "tauc_gap_ev": {"mean": 2.003, "standard_error": 0.082, "cells": 4}, "mean_coordination": {"mean": 2.56, "standard_error": 0.0, "cells": 6}, "mean_bond_length_angstrom": {"mean": 2.334, "standard_error": 0.0, "cells": 6}, "formation_energy_ev_per_atom": {"mean": -0.191, "standard_error": 0.005, "cells": 6}, "reuss_lower_bound_on_youngs_modulus_gpa": 10.87, "neighbours": {"Ge": {"S": {"number": 1.19, "median_distance_angstrom": 2.242}, "Se": {"number": 2.804, "median_distance_angstrom": 2.378}}, "S": {"Ge": {"number": 1.754, "median_distance_angstrom": 2.242}, "Se": {"number": 0.228, "median_distance_angstrom": 2.209}}, "Se": {"Ge": {"number": 1.481, "median_distance_angstrom": 2.378}, "S": {"number": 0.082, "median_distance_angstrom": 2.209}, "Se": {"number": 0.44, "median_distance_angstrom": 2.348}}}, "spectrum": {"note": "Near and below the gap it includes the defect states that so fast a quench leaves.", "photon_energy_ev": [1.0, 1.5, 2.0, 2.5, 3.0, 3.5, 4.0, 4.5, 5.0], "epsilon_2": [0.0, 0.0, 0.105, 0.853, 2.465, 4.259, 5.086, 4.65, 5.193]}, "notes_on_the_results": {"remarks": ["HSE06's highest filled and lowest empty levels at Γ, which may be a defect's, lie 2.36, 1.67, 2.17, 2.25 eV apart in the cells. It puts the six levels on each side of the gap 0.65 eV further apart, on average, than r²SCAN does.", "The cells' own indices are 2.287, 2.371, 2.346, 2.296, and those cells' mean density is 3.804 g/cm³."]}, "run_times": ["melt and quench on a learned NEP in LAMMPS, and an anneal on PET-MAD-S 1.6, 6 runs (100 atoms): 945 to 1,337 s each on 4 vCPUs (AMD EPYC).", "r²SCAN+rVV10 relaxation in VASP, 6 runs (100 atoms): 369 to 2,023 s each on 16 vCPUs (AMD EPYC, Intel Xeon).", "r²SCAN response to a field in VASP, 4 runs (100 atoms): 1,063 to 2,939 s each on 16 vCPUs (AMD EPYC, Intel Xeon).", "r²SCAN+rVV10 force constants in VASP, 4 runs (100 atoms): 485 to 944 s each on 16 vCPUs (AMD EPYC, Intel Xeon).", "r²SCAN+rVV10 elastic constants in VASP, 6 runs (100 atoms): 754 to 1,722 s each on 16 vCPUs (AMD EPYC, Intel Xeon).", "HSE06 levels in VASP, 4 runs (100 atoms): 149 to 289 s each on 16 vCPUs (AMD EPYC, Intel Xeon).", "r²SCAN optical spectrum in VASP, 4 runs (100 atoms): 413 to 881 s each on 16 vCPUs (AMD EPYC, Intel Xeon)."]}